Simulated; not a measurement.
{"formula": "LaCu3Al2", "space_group": "Cmcm", "property": "orbital make-up of the electronic states", "method": {"name": "r²SCAN, with Löwdin's projections of the states", "program": "our DFT code", "known_error": "In our tests on 61 crystals, our DFT code and VASP agreed within 0.05 eV on a centre and 1 point on a share nine times in ten, but another choice of orbitals often changes a share by 10 to 60% of itself, and typically moves a centre by 0.1 eV, or by 0.3 for an early metal's d and 0.7 for a metal's p."}, "notes": ["Our DFT code projects the states on free atoms' orbitals, made orthogonal by Löwdin's method, and our own script averages over energy, so counts and shares are approximate.", "A shell's centre is the mean energy of the middle 80% of its filled states, over all its element's atoms, and its marks are the means around their 10% and 90% points. Its count includes its share of the bonds, so a formally empty shell has one too.", "Energies are from the Fermi level, and states are counted down to −12 eV, or −17 for La 5d and Al 3p. A shell may have gaps between its marks, so its centre is a mean and needn't be a level. Weight in a distant band can pull a mark far out, and the centre too.", "Densities of states are of both spins, and are converged to about 5%, except beside narrow peaks and in dips. Those at the Fermi level are averaged over about 0.1 eV, so beside a steep edge they take in its tail.", "The rest of the states lies in shells that aren't named, such as most elements' outer s, or in no orbital, as between the atoms. Most metals' empty p shells aren't projected on, so their neighbours' counts and shares take in part of that weight.", "The d shell of La is wide enough to take in part of the neighbours' states, so its weight in the filled states and at the Fermi level can be too high.", "The f shell of La is empty in the free atom, so its count is mixed in from other states, and its weight in the filled states and at the Fermi level depends much on the projection."], "values": {"filled_shells": {"La 5d": {"electrons_per_atom": 2.2, "centre_eV": -2.22, "lower_mark_eV": -5.8, "upper_mark_eV": -0.3}, "La 4f": {"electrons_per_atom": 0.2, "centre_eV": -1.82, "lower_mark_eV": -4.3, "upper_mark_eV": -0.2}, "Cu 3d": {"electrons_per_atom": 9.7, "centre_eV": -3.38, "lower_mark_eV": -4.2, "upper_mark_eV": -2.5}, "Al 3p": {"electrons_per_atom": 2.6, "centre_eV": -3.1, "lower_mark_eV": -6.6, "upper_mark_eV": -0.5}}, "states_at_the_fermi_level_per_eV_per_atom": 0.43, "mean_states_per_eV_per_atom_in_ranges_from_the_fermi_level": {"−1.5 to 0 eV": 0.46, "−0.3 to 0 eV": 0.47, "0 to 0.3 eV": 0.43, "0 to 1.5 eV": 0.35}, "shares_at_the_fermi_level_percent": {"La 5d": 33, "Al 3p": 32, "Cu 3d": 11, "La 4f": 4, "the rest": 20}, "states_at_the_fermi_level_per_eV_per_atom_of_its_element": {"La 5d": 0.86, "La 4f": 0.092, "Cu 3d": 0.096, "Al 3p": 0.41}}, "structure": {"cell": {"a": 9.904, "b": 8.076, "c": 5.217}, "sites": [["La", "4c", 0, 0.1887, 0.25], ["Cu", "4c", 0, 0.5728, 0.25], ["Cu", "8g", 0.1866, 0.776, 0.25], ["Al", "8e", 0.2926, 0, 0]], "relaxed_in": "r²SCAN", "starting_structure": "a calculated one from the Alexandria database"}, "ground_state": {"method": "r²SCAN", "program": "our DFT code", "energy_above_hull_meV_per_atom": 19, "magnetic_order": "none"}, "notes_on_the_results": {"notes": ["Within 1.5 eV of the Fermi level the density of states, per eV and atom and averaged over about 0.1 eV, is highest (0.62) at −0.40 eV. It stays above half of that from −1.43 to +0.47 eV. Within 1.5 eV of the Fermi level it is lowest (0.28) at +1.10 eV.", "The remaining notes are on the crystal's structure and ground state.", "The crystal lies 19 meV per atom above another structure of this formula, one from the Materials Project in space group Cmmm."]}, "run_times": {"this_property": ["Our DFT code, r²SCAN single point with density of states (12 atoms, 252 k-points, 1,573-point k-mesh for the density of states): 20 s on 16 vCPUs (AMD EPYC)."]}}